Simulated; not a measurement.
{"formula": "Nb4GeC3", "space_group": "P6_3/mmc", "property": "orbital make-up of the electronic states", "method": {"name": "r²SCAN, with Löwdin's projections of the states", "program": "our DFT code", "known_error": "In our tests on 61 crystals, our DFT code and VASP agreed within 0.05 eV on a centre and 1 point on a share nine times in ten, but another choice of orbitals often changes a share by 10 to 60% of itself, and typically moves a centre by 0.1 eV, or by 0.3 for an early metal's d and 0.7 for a metal's p."}, "notes": ["Our DFT code projects the states on free atoms' orbitals, made orthogonal by Löwdin's method, and our own script averages over energy, so counts and shares are approximate.", "A shell's centre is the mean energy of the middle 80% of its filled states, over all its element's atoms, and its marks are the means around their 10% and 90% points. Its count includes its share of the bonds, so a formally empty shell has one too.", "Energies are from the Fermi level, and states are counted down to −17 eV. A shell may have gaps between its marks, so its centre is a mean and needn't be a level. Weight in a distant band can pull a mark far out, and the centre too.", "Densities of states are of both spins, and are converged to about 5%, except beside narrow peaks and in dips. Those at the Fermi level are averaged over about 0.1 eV, so beside a steep edge they take in its tail.", "The rest of the states lies in shells that aren't named, such as most elements' outer s, or in no orbital, as between the atoms. Most metals' empty p shells aren't projected on, so their neighbours' counts and shares take in part of that weight."], "values": {"filled_shells": {"Nb 4d": {"electrons_per_atom": 4.0, "centre_eV": null, "lower_mark_eV": null, "upper_mark_eV": -0.8}, "Ge 4s": {"electrons_per_atom": 1.4, "centre_eV": -9.11, "lower_mark_eV": -11.0, "upper_mark_eV": -4.6}, "Ge 4p": {"electrons_per_atom": 2.7, "centre_eV": -3.59, "lower_mark_eV": -7.2, "upper_mark_eV": -1.4}, "C 2p": {"electrons_per_atom": 3.2, "centre_eV": -4.66, "lower_mark_eV": -6.3, "upper_mark_eV": -2.4}}, "states_at_the_fermi_level_per_eV_per_atom": 0.4, "mean_states_per_eV_per_atom_in_ranges_from_the_fermi_level": {"−1.5 to 0 eV": 0.33, "−0.3 to 0 eV": 0.42, "0 to 0.3 eV": 0.4, "0 to 1.5 eV": 0.52}, "shares_at_the_fermi_level_percent": {"Nb 4d": 69, "C 2p": 13, "Ge 4p": 13, "Ge 4s": 2, "the rest": 3}, "states_at_the_fermi_level_per_eV_per_atom_of_its_element": {"Nb 4d": 0.56, "Ge 4s": 0.073, "Ge 4p": 0.41, "C 2p": 0.14}}, "structure": {"cell": {"a": 3.183, "c": 23.368}, "sites": [["Nb", "4e", 0, 0, 0.1609], ["Nb", "4f", "1/3", "2/3", 0.0569], ["Ge", "2c", "1/3", "2/3", 0.25], ["C", "2a", 0, 0, 0], ["C", "4f", "1/3", "2/3", 0.6114]], "relaxed_in": "r²SCAN", "starting_structure": "a calculated one from the Open Quantum Materials Database"}, "ground_state": {"method": "r²SCAN", "program": "our DFT code", "energy_above_hull_meV_per_atom": 17, "magnetic_order": "none"}, "notes_on_the_results": {"notes": ["Part of Nb 4d lies far down, among the s bands, which pull its lower mark down to −9.4 eV, and can pull its centre too, which comes out at −4.03 eV, so neither is given as a value.", "Within 1.5 eV of the Fermi level the density of states, per eV and atom and averaged over about 0.1 eV, is highest (0.75) at +1.40 eV. Within 1.5 eV of the Fermi level it is lowest (0.15) at −0.75 eV."]}, "run_times": {"this_property": ["Our DFT code, r²SCAN single point with density of states (16 atoms, 507 k-points, 1,728-point k-mesh for the density of states): 23 s on 16 vCPUs (AMD EPYC)."]}}